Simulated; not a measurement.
{"formula": "HfZr3Cu4", "space_group": "Cm", "property": "electric field gradients and quadrupole couplings", "method": {"name": "r²SCAN", "program": "dft", "known_error": "In our tests on 74 crystals, 83 quadrupole couplings of various elements lay typically 10% from the measured ones, and within 25% four times in five, though small ones can be far off."}, "notes": ["The gradients are for atoms at rest. Vzz is the tensor's principal value of largest size. A coupling is the size of eQVzz/h, for the isotope's tabulated quadrupole moment Q (Stone, IAEA, INDC(NDS)-0833, 2021). A site's number counts its element's sites in the structure's order.", "Spin–orbit coupling is left out, which can move the gradients at and beside Hf. In our tests it moved some heavy elements' by next to nothing, and Bi's in Bi₂Se₃ by over half."], "caution": "Some of these results are doubtful; see the notes after them.", "values": {"sites": {"Hf": {"Vzz_1e21_V_per_m2": -12.9, "asymmetry": 0.2, "isotope": "177Hf", "quadrupole_coupling_size_MHz": 1051, "highest_NQR_line_MHz": 224}, "Zr1": {"Vzz_1e21_V_per_m2": -3.58, "asymmetry": 0.03, "isotope": "91Zr", "quadrupole_coupling_size_MHz": 15.2, "highest_NQR_line_MHz": 4.57}, "Zr2": {"Vzz_1e21_V_per_m2": 4.74, "asymmetry": 0.6, "isotope": "91Zr", "quadrupole_coupling_size_MHz": 20.2, "highest_NQR_line_MHz": 5.7}, "Cu1": {"Vzz_1e21_V_per_m2": -2.12, "asymmetry": 0.89, "Vzz_axis": "towards a neighbouring Hf", "isotope": "63Cu", "quadrupole_coupling_size_MHz": 11.3, "highest_NQR_line_MHz": 6.34}, "Cu2": {"Vzz_1e21_V_per_m2": 3.45, "asymmetry": 0.38, "Vzz_axis": "at 76° to its shortest bond (to Cu)", "isotope": "63Cu", "quadrupole_coupling_size_MHz": 18.3, "highest_NQR_line_MHz": 9.38}, "Cu3": {"Vzz_1e21_V_per_m2": 4.99, "asymmetry": 0.22, "Vzz_axis": "at 76° to its shortest bond (to Cu)", "isotope": "63Cu", "quadrupole_coupling_size_MHz": 26.6, "highest_NQR_line_MHz": 13.4}}}, "structure": {"cell": {"a": 6.582, "b": 8.206, "c": 5.236, "beta": 103.09}, "sites": [["Hf", "2a", 0, 0, 0], ["Zr", "2a", 0.4975, 0, 0.028], ["Zr", "4b", 0.1366, 0.2776, 0.6107], ["Cu", "2a", 0.3059, 0, 0.4691], ["Cu", "2a", 0.8938, 0, 0.4584], ["Cu", "4b", 0.2868, 0.2505, 0.166]], "relaxed_in": "r²SCAN", "starting_structure": "a calculated one, made by putting other elements into a structure from the Materials Project or the Crystallography Open Database and relaxing it with the learned potential PET-OMat"}, "ground_state": {"method": "r²SCAN", "program": "dft", "energy_above_hull_meV_per_atom": 30, "magnetic_order": "none"}, "notes_on_the_results": {"notes": ["By Löwdin's projections, Cu1's d orbitals hold 9.63 electrons, and dxy + dx²−y² − (dxz + dyz)/2 − dz² is 0.00, with z along the axis of Vzz; Cu2's d orbitals hold 9.62 electrons, and dxy + dx²−y² − (dxz + dyz)/2 − dz² is 0.00, with z along the axis of Vzz; Cu3's d orbitals hold 9.62 electrons, and dxy + dx²−y² − (dxz + dyz)/2 − dz² is −0.01, with z along the axis of Vzz. These counts move charge from anions to cations, so they compare only between sites with like neighbours, and to about 0.03 electron. A positive imbalance makes Vzz more positive, but uneven p orbitals, which aren't counted, often outweigh it.", "At Hf, Zr1 and Zr2, a coarser mesh of k-points may change the gradient by up to a quarter, or by 0.04 × 10²¹ V/m² where it is small.", "Where the asymmetry is near 1, Vzz's sign and axis say little."]}, "run_times": {"this_property": ["r²SCAN single point with electric field gradients, 2 runs (8 atoms): 52 s (1,536 k-points) and 1.8 min (3,136 k-points) on 16 vCPUs (AMD EPYC).", "r²SCAN single point (8 atoms, 640 k-points): 38 s on 16 vCPUs (AMD EPYC).", "Together these used 52 vCPU-minutes."]}}